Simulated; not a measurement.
{"formula": "Sr2Au5Al3", "space_group": "Ibam", "property": "orbital make-up of the electronic states", "method": {"name": "r²SCAN, with Löwdin's projections of the states", "program": "our DFT code", "known_error": "In our tests on 61 crystals, our DFT code and VASP agreed within 0.05 eV on a centre and 1 point on a share nine times in ten, but another choice of orbitals often changes a share by 10 to 60% of itself, and typically moves a centre by 0.1 eV, or by 0.3 for an early metal's d and 0.7 for a metal's p."}, "notes": ["Our DFT code projects the states on free atoms' orbitals, made orthogonal by Löwdin's method, and our own script averages over energy, so counts and shares are approximate.", "A shell's centre is the mean energy of the middle 80% of its filled states, over all its element's atoms, and its marks are the means around their 10% and 90% points. Its count includes its share of the bonds, so a formally empty shell has one too.", "Energies are from the Fermi level, and states are counted down to −12 eV, or −17 for Al 3p. A shell may have gaps between its marks, so its centre is a mean and needn't be a level. Weight in a distant band can pull a mark far out, and the centre too.", "Densities of states are of both spins, and are converged to about 5%, except beside narrow peaks and in dips. Those at the Fermi level are averaged over about 0.1 eV, so beside a steep edge they take in its tail.", "The rest of the states lies in shells that aren't named, such as most elements' outer s, or in no orbital, as between the atoms. Most metals' empty p shells aren't projected on, so their neighbours' counts and shares take in part of that weight.", "The empty d shell of Sr is projected on for the shares, and not for the counts.", "The d shell of Sr is wide enough to take in part of the neighbours' states, so its weight at the Fermi level can be too high.", "These states are calculated without spin–orbit coupling, which would split Au 5d."], "values": {"filled_shells": {"Au 5d": {"electrons_per_atom": 9.7, "centre_eV": -5.07, "lower_mark_eV": -6.2, "upper_mark_eV": -3.6}, "Al 3p": {"electrons_per_atom": 2.6, "centre_eV": -3.19, "lower_mark_eV": -6.6, "upper_mark_eV": -0.4}}, "states_at_the_fermi_level_per_eV_per_atom": 0.39, "mean_states_per_eV_per_atom_in_ranges_from_the_fermi_level": {"−1.5 to 0 eV": 0.36, "−0.3 to 0 eV": 0.38, "0 to 0.3 eV": 0.42, "0 to 1.5 eV": 0.41}, "shares_at_the_fermi_level_percent": {"Al 3p": 43, "Sr 4d": 22, "Au 5d": 10, "the rest": 25}, "states_at_the_fermi_level_per_eV_per_atom_of_its_element": {"Sr 4d": 0.43, "Au 5d": 0.077, "Al 3p": 0.55}}, "structure": {"cell": {"a": 10.651, "b": 12.663, "c": 6.397}, "sites": [["Sr", "8j", 0.2352, 0.1341, 0], ["Au", "4a", 0, 0, 0.25], ["Au", "8g", 0, 0.2667, 0.25], ["Au", "8j", 0.1597, 0.4004, 0], ["Al", "4b", 0.5, 0, 0.25], ["Al", "8j", 0.1054, 0.8666, 0]], "relaxed_in": "r²SCAN", "starting_structure": "a calculated one from the Alexandria database"}, "ground_state": {"method": "r²SCAN", "program": "our DFT code", "energy_above_hull_meV_per_atom": 48, "magnetic_order": "none"}, "notes_on_the_results": {"notes": ["Within 1.5 eV of the Fermi level the density of states, per eV and atom and averaged over about 0.1 eV, is highest (0.46) at +0.30 eV. Within 1.5 eV of the Fermi level it is lowest (0.23) at the lower end of that range."]}, "run_times": {"this_property": ["Our DFT code, r²SCAN single point with density of states, 2 runs (20 atoms, 7×7×7 k-mesh, 12×12×12 k-mesh for the density of states): 75 s to 3.9 min each on 16 vCPUs.", "Of these, the runs added for the analysis of the shells (methods run: r²SCAN) used 62 vCPU-minutes.", "Of these, the runs added for the analysis of the Fermi level (methods run: r²SCAN) used 20 vCPU-minutes.", "A calculation may also rest on runs that weren't added for it."]}}